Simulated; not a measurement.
{"formula": "RbTl2Ni2F7", "space_group": "I4/mmm", "property": "electric field gradients and quadrupole couplings", "method": {"name": "r²SCAN+U (U = 2.4 eV on Ni)", "program": "our DFT code", "known_error": "In our tests on 74 crystals, none a known magnet or with a U, 83 quadrupole couplings lay typically 10% from the measured ones, but small ones can be far off, and in four salts with nearly degenerate d orbitals Fe's Mössbauer splittings were mostly 1.6 to 3 times too large."}, "notes": ["The gradients are for atoms at rest. Vzz is the tensor's principal value of largest size. A coupling is the size of eQVzz/h, for the isotope's tabulated quadrupole moment Q (Stone, IAEA, INDC(NDS)-0833, 2021). A site's number counts its element's sites in the structure's order.", "Spin–orbit coupling is left out, which can move the gradients at and beside Tl. In our tests it moved some heavy elements' by next to nothing, and Bi's in Bi₂Se₃ by over half.", "The gradient at Ni is less sure than the known error says. In our repeats of gradients over 0.3 × 10²¹ V/m² that passed our other checks, our DFT code's and VASP's sizes differed by over a quarter at 17 of 48 sites of Ni and 12 of 44 of Ir, against 4% of all others.", "We haven't compared a gradient at Tl with measurement, so the known error doesn't cover it.", "The gradients are those of the magnetic state, whose order, uneven filling of the orbitals or slight distortion can give a site a gradient or an asymmetry that the structure's symmetry forbids. Where it makes a site's atoms differ, the largest is given. An NQR line leaves out the hyperfine field of that order, which would split it.", "The remaining notes are on the crystal's structure and ground state.", "In our tests on five chlorides and bromides, the gap in r²SCAN with a U was up to 1.5 eV too narrow. We have tested no fluoride, whose gap may be several eV too narrow.", "With spin–orbit coupling a gap in r²SCAN+U is usually too narrow, so it needn't be nearer the real one than the gap without.", "r²SCAN+U can choose the wrong magnetic order, or give one to a crystal that really has none."], "structure": {"cell": {"a": 4.058, "c": 22.233}, "sites": [["Rb", "2a", 0, 0, 0], ["Tl", "4e", 0, 0, 0.1857], ["Ni", "4e", 0, 0, 0.4081], ["F", "2b", 0, 0, 0.5], ["F", "4e", 0, 0, 0.3193], ["F", "8g", 0, 0.5, 0.0924]], "relaxed_in": "r²SCAN+U (U = 2.4 eV on Ni)", "starting_structure": "a calculated one from the Alexandria database"}, "values": {"sites": {"Rb": {"Vzz_1e21_V_per_m2": 0.133, "asymmetry": 0.0, "Vzz_axis": "along c", "isotope": "87Rb", "quadrupole_coupling_size_MHz": 0.43, "highest_NQR_line_MHz": 0.215}, "Tl": {"Vzz_1e21_V_per_m2": 2.26, "asymmetry": 0.0}, "Ni": {"Vzz_1e21_V_per_m2": -1.85, "asymmetry": 0.0, "isotope": "61Ni", "quadrupole_coupling_size_MHz": 7.25, "highest_NQR_line_MHz": 3.62}, "F1": {"Vzz_1e21_V_per_m2": 11.1, "asymmetry": 0.0}, "F2": {"Vzz_1e21_V_per_m2": 5.47, "asymmetry": 0.0}, "F3": {"Vzz_1e21_V_per_m2": 10.1, "asymmetry": 0.04}}}, "ground_state": {"method": "r²SCAN+U", "program": "our DFT code", "energy_above_hull_meV_per_atom": 0, "magnetic_order": "antiferromagnetic"}, "run_times": {"this_property": ["Our DFT code, r²SCAN+U single point with electric field gradients (24 atoms, 100 k-points, spin-polarised): 32 s on 16 vCPUs (Intel Xeon)."]}}